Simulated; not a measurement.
{"formula": "Co4Ga3Sn", "space_group": "R-3m", "property": "orbital make-up of the electronic states", "method": {"name": "r²SCAN, with Löwdin's projections of the states", "program": "our DFT code", "known_error": "In our tests on 61 crystals, our DFT code and VASP agreed within 0.05 eV on a centre and 1 point on a share nine times in ten, but another choice of orbitals often changes a share by 10 to 60% of itself, and typically moves a centre by 0.1 eV, or by 0.3 for an early metal's d and 0.7 for a metal's p."}, "notes": ["Our DFT code projects the states on free atoms' orbitals, made orthogonal by Löwdin's method, and our own script averages over energy, so counts and shares are approximate.", "A shell's centre is the mean energy of the middle 80% of its filled states, over all its element's atoms, and its marks are the means around their 10% and 90% points. Its count includes its share of the bonds, so a formally empty shell has one too.", "Energies are from the Fermi level, and states are counted down to −12 eV, or −17 for Ga 4s, Ga 4p, Sn 5s and Sn 5p. A shell may have gaps between its marks, so its centre is a mean and needn't be a level. Weight in a distant band can pull a mark far out, and the centre too.", "Densities of states are of both spins, and are converged to about 5%, except beside narrow peaks and in dips. Those at the Fermi level are averaged over about 0.1 eV, so beside a steep edge they take in its tail.", "The rest of the states lies in shells that aren't named, such as most elements' outer s, or in no orbital, as between the atoms. Most metals' empty p shells aren't projected on, so their neighbours' counts and shares take in part of that weight.", "These states are calculated without spin–orbit coupling, which would split Sn 5p.", "The remaining notes are on the crystal's structure and ground state.", "r²SCAN puts the magnetic metals Cr, Fe and Co too low in energy beside many of their compounds, so one that has been made can seem unstable, most of all where that element is among its competing phases. r²SCAN puts grey tin, the reference for Sn, about 0.1 eV per atom too far below white tin, the metal (against the real difference in Mehl et al., arXiv:2010.07168). So a metal's formation energy can be about 0.1 eV too high for each Sn atom, as our fit to measured intermetallics also finds, with a wide scatter. That changes its energy above the hull only where elemental Sn is a competing phase.", "r²SCAN can give a metal moments that are too large, or that the real one lacks, and can choose the wrong order."], "caution": "The crystal's structure or ground state is in some doubt; see the notes after the results.", "structure": {"cell": {"a": 4.119, "c": 20.573}, "sites": [["Co", "6c", 0, 0, 0.1196], ["Co", "6c", 0, 0, 0.3725], ["Ga", "3a", 0, 0, 0], ["Ga", "6c", 0, 0, 0.2536], ["Sn", "3b", 0, 0, 0.5]], "relaxed_in": "r²SCAN", "starting_structure": "a calculated one from the Alexandria database"}, "values": {"filled_shells": {"Co 3d": {"electrons_per_atom": 8.0, "centre_eV": -1.88, "lower_mark_eV": -3.9, "upper_mark_eV": -0.8}, "Ga 4s": {"electrons_per_atom": 1.1, "centre_eV": -7.73, "lower_mark_eV": -10.9, "upper_mark_eV": -4.2}, "Ga 4p": {"electrons_per_atom": 2.4, "centre_eV": -4.64, "lower_mark_eV": -9.4, "upper_mark_eV": -1.4}, "Sn 5s": {"electrons_per_atom": 1.2, "centre_eV": -8.9, "lower_mark_eV": -11.6, "upper_mark_eV": -5.0}, "Sn 5p": {"electrons_per_atom": 2.8, "centre_eV": -4.76, "lower_mark_eV": -8.8, "upper_mark_eV": -1.6}}, "states_at_the_fermi_level_per_eV_per_atom": 0.28, "mean_states_per_eV_per_atom_in_ranges_from_the_fermi_level": {"−1.5 to 0 eV": 1.24, "−0.3 to 0 eV": 0.33, "0 to 0.3 eV": 0.25, "0 to 1.5 eV": 0.44}, "shares_at_the_fermi_level_percent": {"Co 3d": 69, "Ga 4p": 15, "Sn 5p": 6, "Ga 4s": 2, "Sn 5s": 1, "the rest": 8}, "states_at_the_fermi_level_per_eV_per_atom_of_its_element": {"Co 3d": 0.38, "Ga 4s": 0.015, "Ga 4p": 0.11, "Sn 5s": 0.015, "Sn 5p": 0.14}}, "ground_state": {"method": "r²SCAN", "program": "our DFT code", "energy_above_hull_meV_per_atom": 96, "magnetic_order": "antiferromagnetic", "kind_of_order_is_decided_in_this_method": false}, "notes_on_the_results": {"notes": ["Within 1.5 eV of the Fermi level the density of states, per eV and atom and averaged over about 0.1 eV, is highest (2.22) at −1.25 eV. It stays above half of that from −2.08 to −0.73 eV, which reaches beyond those 1.5 eV. Within 1.5 eV of the Fermi level it is lowest (0.25) at +0.25 eV.", "The remaining notes are on the crystal's structure and ground state.", "The magnetic order is undecided, since the lowest states are too close to rank with confidence."]}, "run_times": {"this_property": ["Our DFT code, r²SCAN single point with density of states (16 atoms, 10×10×10 k-mesh, 19×19×19 k-mesh for the density of states, spin-polarised): 3.4 min on 16 vCPUs (AMD EPYC)."]}}